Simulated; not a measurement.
{"capacitor": "A film of wurtzite Al₀.₆₇Sc₀.₃₃N (0001), 8 cation planes thick, at the polar bulk's lattice, between SrO-ended SrNbO₃(001) electrodes", "model": "It's a periodic stack at 0 K, which starts as one domain with abrupt, coherent interfaces, though the search may move their outermost anions. One slab of the electrode joins the film's top to the next image's bottom, which shorts the capacitor. The cell's area is 82.9 Å², each plane has 9 of the film's cations, and the electrodes are strained onto it. The alloy is one ordered arrangement, with the same composition in every layer, and its rarer cations in zigzag chains of neighbours across the film, so its gap can differ from a random alloy's. Unless a change is named, the film starts stoichiometric, in whole bilayers. Polarisation is counted from the flat, layered form's, so it points to the metal-polar face.", "method": "Plane-wave PAW DFT in VASP 6.6.1 at 520 eV, with 3 irreducible k-points, Gaussian smearing of 0.15 eV and no spin. For each face the learned potential PET-MAD proposed structures, from a basin-hopping search of the registry and the outermost atoms' places, at one orientation of the electrode. Where it found several low ones, they were ranked by three DFT steps each, in a film of 6 cation planes whose middle was held as in the bulk. The whole stack's atoms and its third cell vector were then relaxed in r²SCAN+rVV10, with PET-MAD proposing the steps. Every other method is a single point on that structure. A barrier is the distance from the Fermi level to the film's band edge, extrapolated to its outermost cations along the straight line of the electrostatic potential at its middle's atoms, whose slope is the field. In a polar (001) fluorite that line is fitted with a tail from each face, which falls to 31% a plane, so its field is the one that the middle would have without the faces' distortions. r²SCAN+rVV10's edges are those of a crystal that repeats the film's middle, on a Γ-centred mesh and without spin–orbit coupling. Each other method's edges are those, moved by its difference from r²SCAN+rVV10 in the bulk. r²SCAN+rVV10, PBEsol, LDA and RPBE, whose gaps are too small, are each self-consistent in the whole stack. The values with HSE06's edges keep r²SCAN+rVV10's potential and Fermi level in the stack. The polarisation is the Berry phase of the crystal that repeats the middle, and the displacement field adds the electrons' response to the film's field, by PBEsol's optical permittivity. A layer's offset is null where it lacks a fifth or more of the bulk's anions. A contact is a pair within 1.2 times the sum of its covalent radii, and isn't a bond where anions lie between two metals.", "known_errors": "These ideal interfaces miss our marks against measured ones, which are rough, oxidised and full of defects. Our 52 barriers with HSE06's edges are a mean of 0.6 eV (28%) off, counting three that we couldn't calculate as wholly wrong, and their changes between electrodes 0.47 eV (94%), with 71% of signs right. In GaN the Fermi level always came out too near the valence band, by up to 1.2 eV. In our own tests, HSE06 in the whole stack differed from its edges alone by a mean of 0.15 eV, and by up to 0.7 (25%). An electrode twice as thick moved two stacks' barriers by up to 0.07 eV (3%), and Quantum ESPRESSO matched VASP's PBEsol barriers to a mean of 0.01 eV (under 1%). The barriers' changes on switching also miss our mark. Eight are a mean of 0.7 eV (130%) from measured ones, which is worse than guessing no change. SrRuO₃'s screening length on BaTiO₃ is 2.1 and 3.4 times two measured ones. An electrode twice as thick moved two stacks' changes by 0.05 eV (14 and 10%). Faces of nearly the same energy can have very different barriers, and the search can miss a lower one. Between HfO₂, Hf₀.₅Zr₀.₅O₂ and ZrO₂ on one electrode, beyond the usual shift between those films, 30% of the barriers differed by over 0.25 eV (14% of their mean), and the worst by 2.5 eV, which can reverse the change on switching. So such a difference may come from the face that was found, and not from the film or electrode.", "numerical_checks": "The relaxation took 7 DFT points, and left a largest force of 0.029 eV/Å. A single point with spin ended with moments of up to 0.56 µB, on Nb, and an energy 0.110 eV a cell lower.", "doubts": ["Some of these results are doubtful; see the notes after them."], "the_film's_bulk": {"lattice": "stress-free", "atoms_in_its_cell": 12, "that_cell's_r²SCAN+rVV10_edges_A": [5.636, 5.657, 4.96], "angles_deg": [90.0, 90.0, 119.9], "gaps_eV": {"r²SCAN+rVV10": 3.28, "PBEsol": 2.8, "LDA": 2.75, "RPBE": 2.94, "TASK": 3.93, "HSE06": 4.2}, "the_polar_phase's_r²SCAN+rVV10_polarisation_across_the_film_uC_per_cm2": 106.3, "its_PBEsol_optical_permittivity": 5.7}, "the_electrodes": {"crystal": "cubic perovskite SrNbO₃", "face": "SrO-ended SrNbO₃(001)", "r²SCAN+rVV10_bulk_a_b_c_A": [4.026, 4.026, 4.026], "principal_strains_to_fit_the_film_percent": [3.4, -1.0], "atomic_planes": 7, "atoms_in_its_first_plane": {"O": 5, "Sr": 5}}, "polarised_upwards": {"outcome": "Its middle is no longer one crystal: its layers differ, or its cells side by side do, as in domains. So no barrier or polarisation is given.", "between_the_outermost_cation_planes_A": 16.85, "r²SCAN+rVV10_cation_planes_from_the_bottom": {"height_A": [0.0, 2.4, 4.85, 7.28, 9.71, 12.13, 14.55, 16.85], "cations'_offset_above_their_layer's_anions_A": [0.46, 0.38, 0.38, 0.38, 0.38, 0.37, 0.36, 0.25], "that_offset_in_the_bulk_A": [0.5, 0.5, 0.5, 0.5, 0.5, 0.5, 0.5, 0.5], "states_at_the_Fermi_level_per_eV_and_cation": [0.00013, 7.5e-05, 0.00038, 0.0028, 0.017, 0.063, 0.11, 0.11], "cations'_mean_Bader_charge_e": [2.2, 2.23, 2.23, 2.23, 2.22, 2.22, 2.2, 2.2]}, "r²SCAN+rVV10_interfaces": {"bottom": {"outermost_cations_to_the_electrode's_first_plane_A": 2.92, "that_plane's_buckling_A": 0.6, "outermost_non-metals'_heights_beyond_those_cations_A": {"N": [0.05, 0.11, 0.16, 0.53, 0.57, 0.62, 0.69, 0.72, 0.73]}, "contacts_from_the_film_to_the_electrode": [{"pair": "N–Sr", "per_nm2": 14.5, "shortest_and_mean_A": [2.55, 2.8]}, {"pair": "Sc–O", "per_nm2": 1.2, "shortest_and_mean_A": [2.81, 2.81]}, {"pair": "Al–Sr", "per_nm2": 10.9, "shortest_and_mean_A": [2.93, 3.27]}, {"pair": "Sc–Sr", "per_nm2": 9.6, "shortest_and_mean_A": [3.13, 3.74]}], "Bader_charge_of_the_electrode's_nearer_half_e_per_nm2": 2.77, "outermost_non-metals'_mean_Bader_charges_e": {"N": -2.15}, "search": "PET-MAD relaxed 192 structures, and DFT tried 2. In J/m² over the chosen one they had 0.00, 0.11 in r²SCAN+rVV10, roughly, and 0.00, 0.22 on PET-MAD."}, "top": {"outermost_cations_to_the_electrode's_first_plane_A": 2.43, "that_plane's_buckling_A": 0.8, "outermost_non-metals'_heights_beyond_those_cations_A": {"N": [-0.45, -0.44, -0.34, -0.34, -0.26, -0.25, -0.14, -0.13, 0.11]}, "contacts_from_the_film_to_the_electrode": [{"pair": "Al–O", "per_nm2": 4.8, "shortest_and_mean_A": [1.79, 1.79]}, {"pair": "Sc–O", "per_nm2": 1.2, "shortest_and_mean_A": [1.96, 1.96]}, {"pair": "N–Sr", "per_nm2": 6.0, "shortest_and_mean_A": [2.82, 3.02]}, {"pair": "Al–Sr", "per_nm2": 12.1, "shortest_and_mean_A": [3.07, 3.32]}, {"pair": "Sc–Sr", "per_nm2": 7.2, "shortest_and_mean_A": [3.29, 3.56]}], "Bader_charge_of_the_electrode's_nearer_half_e_per_nm2": -1.88, "outermost_non-metals'_mean_Bader_charges_e": {"N": -2.24}, "search": "PET-MAD relaxed 192 structures, and DFT tried 4. In J/m² over the chosen one they had 0.00, 0.11, 0.13, 0.41 in r²SCAN+rVV10, roughly, and 0.00, 0.00, 0.18, 0.28 on PET-MAD."}}, "r²SCAN+rVV10_structure": {"formula": "Sc24N72Al48O50Sr20Nb15", "cell_A": [[5.636, 0.0, 0.0], [-2.818, 14.715, 0.0], [-1.173, 4.469, 34.115]], "only_these_atoms_are_printed": "those from 0.7 Å inside the outermost cations' planes to 3.7 Å outside", "atoms_x_y_z_A": "O 3.14 1.09 -3.21; O -2.31 13.78 -3.19; O 3.11 7.52 -3.17; O 0.26 4.49 -3.09; O 0.45 9.88 -2.97; Sr 0.42 13.20 -2.79; Sr 0.69 1.55 -2.76; Sr 0.55 7.18 -2.74; Sr 3.33 10.00 -2.62; Sr 3.56 3.67 -2.61; N 4.67 1.79 -0.73; N 1.83 3.14 -0.72; N -1.08 11.59 -0.69; N -0.99 8.06 -0.62; N 1.68 12.94 -0.57; N 1.72 6.64 -0.53; Sc -0.01 9.84 -0.20; N 2.08 9.80 -0.16; N 1.95 0.01 -0.11; Al 2.87 1.69 -0.06; N -0.93 4.88 -0.05; Sc 2.67 14.67 -0.03; Al 0.05 3.21 -0.02; Al 2.86 8.05 -0.01; Al 2.81 11.56 0.01; Al -0.07 12.98 0.09; Sc 2.62 4.93 0.10; Al -0.05 6.59 0.11; Al -0.93 11.43 16.23; Al 1.89 3.27 16.24; N 2.92 11.67 16.40; N 0.10 3.03 16.41; N 2.65 4.89 16.50; N -0.17 9.81 16.50; Sc -0.92 4.82 16.53; Sc 1.90 9.88 16.53; N 2.92 1.78 16.59; N 0.10 12.92 16.59; N 0.05 6.67 16.71; N 2.86 8.03 16.71; N 2.59 14.71 16.96; Sc -0.88 14.71 17.18; Al 1.89 6.44 17.21; Al -0.93 8.26 17.22; Al 1.88 12.93 17.23; Al 4.70 1.77 17.24; O 1.86 12.35 18.93; O 4.69 2.34 18.95; O 1.97 6.25 18.99; O -0.83 8.44 18.99; O 2.11 0.00 19.13; Sr -0.66 11.93 19.44; Sr 2.15 2.74 19.45; Sr -0.69 6.04 19.57; Sr 2.12 8.64 19.58; Sr 2.09 14.70 19.73"}}, "notes_on_the_results": {"doubts": ["In this stack, the film didn't keep its starting state throughout. Its middle is no longer one crystal: its layers differ, or its cells side by side do, as in domains. So no barrier or polarisation is given.", "In this stack, the bottom electrode's plane 1, counted from the film, rearranged, with atoms 0.4 Å (rms) from its crystal's sites.", "In this stack, the top electrode's plane 1, counted from the film, rearranged, with atoms 0.5 Å (rms) from its crystal's sites."]}, "run_times": ["r²SCAN+rVV10 relaxation of the film's bulk crystal in VASP (12 atoms): 1,844 s on 32 vCPUs (AMD EPYC).", "r²SCAN+rVV10, PBEsol, LDA, RPBE, TASK band edges of the film's bulk crystal in VASP (12 atoms): 82 s on 32 vCPUs (Intel Xeon).", "HSE06 band edges of the film's bulk crystal in VASP (12 atoms): 927 s on 32 vCPUs (AMD EPYC).", "r²SCAN+rVV10 Berry phases and PBEsol optical permittivity of the film's bulk crystal in VASP (12 atoms): 672 s on 32 vCPUs (AMD EPYC).", "r²SCAN+rVV10 relaxation of an electrode's bulk crystal in VASP (5 atoms): 493 s on 16 vCPUs (AMD EPYC).", "search for an interface's structure with the learned potential PET-MAD, 2 runs (157 atoms): 956 to 1,090 s each on 32 vCPUs (Intel Xeon).", "first relaxation of a capacitor with the learned potential PET-MAD, 6 runs (193 to 229 atoms): 18 to 42 s each on 8 vCPUs (AMD EPYC, Intel Xeon).", "r²SCAN+rVV10 relaxation of a capacitor in VASP, with steps from PET-MAD, 6 runs (193 to 229 atoms): 4,058 to 9,397 s each on 32 vCPUs (AMD EPYC, Intel Xeon).", "r²SCAN+rVV10 single point of a capacitor in VASP, with Bader charges by critic2 (229 atoms): 3,432 s on 32 vCPUs (AMD EPYC).", "PBEsol, LDA, RPBE single points of a capacitor in VASP (229 atoms): 2,691 s on 32 vCPUs (AMD EPYC).", "PBEsol single point of a capacitor in VASP (229 atoms): 2,542 s on 32 vCPUs (Intel Xeon).", "r²SCAN+rVV10 single point of a capacitor with spin in VASP (229 atoms): 10,973 s on 32 vCPUs (AMD EPYC).", "TASK single point of a capacitor in VASP (229 atoms): 2,529 s on 32 vCPUs (AMD EPYC).", "r²SCAN+rVV10 band edges and Berry phase of a crystal that repeats the film's middle in VASP (12 atoms): 71 s on 32 vCPUs (AMD EPYC)."]}